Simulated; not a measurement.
{"formula": "Sr4Ti3O10", "space_group": "I4/mmm", "property": "band gap under pressure", "method": {"name": "r²SCAN, from cells of slightly less and more volume with the shape and atoms relaxed, at 0 K", "program": "dft", "known_error": "In our tests of r²SCAN on nine mostly stiff crystals without moments, the gap's dE/d ln V was on average 1.0 eV from the measured one and its dE/dP 7 meV per GPa, though a soft crystal's error per GPa can be many times that."}, "notes": ["The remaining notes are on the crystal's structure and ground state.", "The gap in r²SCAN is typically 20 to 30% too narrow, by our tests."], "structure": {"cell": {"a": 3.905, "c": 28.146}, "sites": [["Sr", "4e", 0, 0, 0.2976], ["Sr", "4e", 0, 0, 0.4315], ["Ti", "2a", 0, 0, 0], ["Ti", "4e", 0, 0, 0.1401], ["O", "4c", 0, 0.5, 0], ["O", "4e", 0, 0, 0.0694], ["O", "4e", 0, 0, 0.2093], ["O", "8g", 0, 0.5, 0.1389]], "relaxed_in": "r²SCAN", "starting_structure": "a calculated one from the Materials Project"}, "values": {"gap_slope_with_pressure_meV_per_GPa": 11.1, "gap_slope_with_log_volume_eV": -1.81, "least_direct_gap_slope_with_log_volume_eV": -1.35, "hydrostatic_bulk_modulus_GPa": 163}, "ground_state": {"method": "r²SCAN", "program": "dft", "energy_above_hull_meV_per_atom": 0, "band_gap_eV": 2.26, "magnetic_order": "none"}, "notes_on_the_results": {"notes": ["With 2% less and more volume (steps of 0.02 in ln V), and the shape and atoms relaxed, the pressure changes by +3.41 and −3.09 GPa, which is a bulk modulus of 163 GPa. Each 1% of volume changes a by 0.33% and c by 0.35%.", "The r²SCAN gap changes by +36 meV when squeezed and by −36 meV when stretched, so dE/d ln V is −1.81 eV and dE/dP is 11.1 meV per GPa.", "The least direct gap changes by +23 meV when squeezed and by −31 meV when stretched, so its dE/d ln V is −1.35 eV and its dE/dP is 8.3 meV per GPa."]}, "run_times": {"this_property": ["r²SCAN relaxation in a fixed cell, 5 runs (17 atoms, 200 k-points): from 10 s (3 steps) to 37 s (6 steps) on 16 vCPUs, summing to 1.8 min.", "r²SCAN single point with band energies, 3 runs (17 atoms, 49 k-points): from 12 s (bands at 29 k-points) to 13 s (bands at 34 k-points) on 4 vCPUs (AMD EPYC), summing to 38 s.", "Together these used 31 vCPU-minutes."]}}